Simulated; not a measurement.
{"formula": "La2Tc2Br", "space_group": "P6_3/mmc", "property": "relaxed structure and formation energy", "method": {"name": "r²SCAN+rVV10", "program": "dft"}, "notes": ["A learned potential took the relaxation's first steps, and DFT finished it. No distortion of lower symmetry was looked for, except any that an order of spins or orbitals brings, so the crystal may be unstable against one.", "The hull is built from a list of measured and predicted phases of these elements, in the same method. Most of those were relaxed by a learned potential and then loosely by DFT, which in a few left the potential's cell as it was.", "In our tests the cohesive energies of 22 transition metals missed by 0.4 eV per atom on average, and a compound carries its elements' errors in proportion.", "The density takes Tc's mass number as 98.", "The states at the Fermi level are averaged over about 0.1 eV.", "The formation energy is relative to double hcp La, hcp Tc and solid Br₂.", "Our list of phases has no other structure of this formula, so none was compared.", "Technetium has no stable isotope, so this crystal is radioactive."], "values": {"formation_energy_eV_per_atom": -0.741, "energy_above_hull_meV_per_atom": 0, "cohesive_energy_eV_per_atom": 5.39, "band_gap_eV": 0.0, "states_at_fermi_level_per_eV_per_atom": 0.45, "unenhanced_sommerfeld_coefficient_mJ_per_K2_per_mol_of_atoms": 1.06, "density_g_per_cm3": 7.01, "volume_Å3_per_atom": 26.23, "magnetic_order": "none", "dimensions_of_bonding": 3, "is_polar": false, "nearest_neighbours_Å": {"Tc–Tc": 2.47, "La–Tc": 2.97, "La–Br": 3.35}, "neighbours": {"La": "6 Tc (3 at 2.97 and 3 at 3.39 Å) and 3 Br at 3.35 Å", "Tc": "3 Tc at 2.47 Å and 6 La (3 at 2.97 and 3 at 3.39 Å)", "Br": "6 La at 3.35 Å [BrLa₆ trigonal prism]"}, "lowest_mixture_of_other_formulas": [{"formula": "La3TcBr3", "space_group": "I4_1", "share_of_atoms": 0.467, "formation_energy_eV_per_atom": -1.393, "structure_is_by_analogy": true}, {"formula": "Tc", "share_of_atoms": 0.283}, {"formula": "La4Tc", "space_group": "I4_1/amd", "share_of_atoms": 0.25, "formation_energy_eV_per_atom": -0.047, "structure_is_from": "Alexandria"}], "energy_above_that_mixture_meV_per_atom": -80}, "structure": {"cell": {"a": 4.127, "c": 17.778}, "sites": [["La", "4e", 0, 0, 0.118], ["Tc", "4f", "1/3", "2/3", 0.5179], ["Br", "2c", "1/3", "2/3", 0.25]], "relaxed_in": "r²SCAN+rVV10", "before_relaxation": {"source": "a guess, made by putting other elements into another crystal's structure, and relaxing or resizing it with learned potentials", "space_group": "P6_3/mmc", "cell": {"a": 4.237, "c": 17.637}, "sites": [["La", "4e", 0, 0, 0.1185], ["Tc", "4f", "1/3", "2/3", 0.509], ["Br", "2c", "1/3", "2/3", 0.25]]}}, "notes_on_the_results": {"notes": ["Through its 3 Br, La shares a face with 1 La, and corners with 12 La (La–Br–La 76 to 138°). That count leaves out Tc.", "No lower state came from starting with parallel spins."], "on_the_method": {"known_error": "On compounds with a large volume per atom in our tests, it missed measured formation enthalpies by 0.06 eV per atom and volumes by 1.7% on average. Its competing phases and elements may have used any of our builds. Put on one zero, their energies agreed within 0.13 meV per atom in nine of ten, but about one magnetic run in fifty ended in another state."}}, "run_times": {"relaxation_and_ground_state": ["The learned potential PET-MAD, first guess at the structure, which DFT may not use (10 atoms): 13 s on 4 vCPUs (AMD EPYC).", "r²SCAN+rVV10 single point, 5 runs (10 atoms): from 17 s (162 k-points, light settings) to 29 s (432 k-points) on 4 vCPUs (Intel Xeon), summing to 1.7 min.", "r²SCAN+rVV10 relaxation (10 atoms, 243 k-points, 7 steps): 13 s on 16 vCPUs (Intel Xeon).", "r²SCAN+rVV10 single point with band energies (10 atoms, 300 k-points, bands at 96 k-points): 11 s on 16 vCPUs (Intel Xeon).", "Together these used 14 vCPU-minutes."]}}